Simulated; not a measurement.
{"formula": "B4C", "space_group": "R-3m", "property": "the electronic and static permittivities, Born charges and optical vibrations at Γ", "method": {"name": "the dielectric response, starting from the crystal as relaxed in HSE06+D3", "program": "our DFT code", "run_in": "HSE06+D3", "as_run": ["Our DFT code calculated the response to a field and the vibrations at Γ by perturbation theory in HSE06+D3, for the relaxed crystal. The force constants come from a coarser k-mesh than usual, and are corrected by the change that r²SCAN shows between the two."], "by_quantity": ["birefringence: HSE06+D3, of the electrons alone, at long wavelengths; in size", "refractive index: HSE06+D3, of the electrons alone, at long wavelengths"], "in_general": "Perturbation theory gives the electronic permittivity and, except in most magnets, the Born charges. Where it can't take the ground state's functional, another stands in. Harmonic vibrations give the ions' part. Against measurements, r²SCAN's electronic permittivity was typically 5% off (HSE06's 2%), at worst 31% high or 66% low, and the top frequency 3%. Across 120 crystals, r²SCAN's static permittivity was typically 4% off below 20, and 21% above. Our DFT code gives the electrons' response and force constants. A repeat uses VASP. Our own scripts take slopes where runs give only forces or Berry phases, impose symmetry and sum rules, find the modes, and apply Gonze and Lee's formulas.", "caveats": ["This is the ideal B₁₂(CCC) structure that was first published. Real boron carbide has mostly B₁₁C icosahedra and C–B–C chains, and a model of that is calculated apart."]}, "notes": ["Our DFT code calculated the response to a field and the vibrations at Γ by perturbation theory in HSE06+D3, for the relaxed crystal. The force constants come from a coarser k-mesh than usual, and are corrected by the change that r²SCAN shows between the two."], "values": {"electronic_permittivity": 7.23, "static_permittivity": 8.1, "refractive_index": 2.689, "birefringence": 0.248, "lowest_optical_vibration_at_Γ_in_cm⁻¹": 439, "highest_vibration_at_Γ_without_the_longitudinal_shift_in_cm⁻¹": 1749, "highest_vibration_at_Γ_with_the_longitudinal_shift_in_cm⁻¹": 1814}, "structure": {"cell": {"a": 5.585, "c": 11.97}, "sites": [["B", "18h", 0.1078, 0.8922, 0.3861], ["B", "18h", 0.1657, 0.8343, 0.1404], ["C", "3a", 0, 0, 0], ["C", "6c", 0, 0, 0.1103]], "relaxed_in": "HSE06+D3", "starting_structure": "a calculated one from the Materials Project"}, "notes_on_the_results": {"notes": ["Electronic permittivity ε∞, with the ions held: 6.78 in the plane of a and b and 8.13 along c, with a mean of 7.23. Well below the gap and above the vibrations, the mean gives a refractive index of 2.689, and the birefringence is 0.248, with the higher index for a field along c.", "Born charges in e, as means over directions: B1 −0.08 (principal values −0.28, −0.20 and +0.23), B2 +0.29 (principal values −0.32, −0.08 and +1.27), C1 +3.01 (principal values +1.35, +1.35 and +6.33), C2 −2.13 (principal values −2.81, −1.79 and −1.79).", "Static permittivity, with the ions free and the cell held: 7.37 in the plane of a and b and 9.64 along c, with a mean of 8.13. Of the 0.90 that the ions add to the mean, 0.21 comes from the vibration at 892 cm⁻¹ (kinetic energy 96% B), 0.20 from that at 1749 cm⁻¹ (97% C) and 0.17 from that at 1049 cm⁻¹ (85% B and 15% C). The polar vibrations' mean frequency, weighted by what each adds and taken over inverse squares, is 801 cm⁻¹.", "Optical vibrations at Γ, without the longitudinal shift, run from 439 to 1749 cm⁻¹, and number 42. The lowest one's kinetic energy is 71% C and 29% B, and the highest one's 97% C. With the field that a long polar wave brings, the highest frequency in any direction is 1814 cm⁻¹."]}, "run_times": {"this_calculation": ["Our DFT code, HSE06+D3 DFPT Γ-point phonons with their ground state (15 atoms, 98 k-points): 7.2 min on 16 vCPUs (Intel Xeon).", "Our DFT code, r²SCAN DFPT Γ-point phonons with their ground state, 2 runs (15 atoms): 2.1 min (98 k-points) and 2.1 min (175 k-points) on 16 vCPUs (Intel Xeon).", "Our DFT code, HSE06 single point (15 atoms, 50 k-points): 7 s on 16 vCPUs (Intel Xeon).", "Our DFT code, HSE06 DFPT permittivity and Born charges with their ground state (15 atoms, 50 k-points, 144-point k-mesh for the field's response in a reduced basis, 3×3×3 k-mesh for the exact exchange in that response): 7.8 min on 16 vCPUs (Intel Xeon).", "Together these used 5.1 vCPU-hours."]}}